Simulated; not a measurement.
{"formula": "Mg7Ga", "space_group": "I4/mmm", "property": "optical response and colour of a metal", "method": {"name": "r²SCAN", "program": "dft", "known_error": "In our tests on 21 metals, its reflectance near 633 nm missed the measured one by 4 percentage points in the median, but by 19 to 28 in copper, TiN and AuAl₂, and in an earlier test by 38 in VN."}, "notes": ["The spectrum is that of independent particles, without local fields or spin–orbit coupling. The free electrons' damping isn't calculated, but taken as 0.1 eV. The transitions between bands are smeared by 0.1 eV, and their lifetimes, which would smooth peaks and dips, are left out.", "A reflectance is a flat surface's at normal incidence, and the colour is that of its mirror reflection in daylight. They and ε are means over polarisations. The film is free-standing and has that mean ε, and the sunlight is AM1.5G. The sphere is far smaller than the wavelength, and a value for a range is a mean over photon energy.", "The lowest plasmon is taken as the first energy at which ε₁ rises through zero with an ε₂ under 2, or under 5 if that zero is sharp. The strongest peak of energy loss can lie far higher. Over 8 eV ε₁ often grazes zero, so the plasmon can be many eV wide, and another zero could have counted. Its energy hasn't been tested against measurement."], "structure": {"cell": {"a": 4.387, "c": 17.762}, "sites": [["Mg", "2a", 0, 0, 0], ["Mg", "4e", 0, 0, 0.2479], ["Mg", "8g", 0, 0.5, 0.1192], ["Ga", "2b", 0, 0, 0.5]], "relaxed_in": "r²SCAN", "starting_structure": "a calculated one from the Alexandria database"}, "values": {"unscreened_plasma_energy_of_free_electrons_eV": 7.04, "least_unscreened_plasma_energy_over_polarisations_eV": 6.39, "polarisation_of_plasmon_and_onset": "across c", "lowest_plasmon_eV": 11.53, "interband_onset_eV": null, "reflectance_percent": {"450 nm": 87, "550 nm": 87, "633 nm": 88, "650 nm": 88}, "permittivity_at_633_nm": {"ε1": -31, "ε2": 12}, "interband_ε2": {"0.5 eV": 145, "0.75 eV": 94, "1 eV": 66, "1.25 eV": 48, "1.5 eV": 27, "2 eV": 11, "3 eV": 3.8, "5 eV": 0.77}, "plasmonic_quality_−ε1/ε2_at_633_nm": 2.5, "colour_CIELAB": {"L*": 95, "a*": 0, "b*": 0, "C*": 0}, "sunlight_absorbed_by_an_opaque_piece_percent": 12, "daylight_through_a_10_nm_film_percent": 21, "width_of_hyperbolic_range_eV": 0.0, "absorption_of_a_small_sphere_in_water_um2_per_um3": {"400 to 700 nm": 5.7, "700 to 1350 nm": 1.2}, "mean_interband_ε2_from_800_to_2500_nm": 71}, "ground_state": {"method": "r²SCAN", "program": "dft", "energy_above_hull_meV_per_atom": 36, "magnetic_order": "none"}, "notes_on_the_results": {"notes": ["The free electrons' plasma energy is 7.04 eV (7.4 across c and 6.4 along c). The plasmon is given for light polarised across c, where the crystal conducts best. With the transitions between bands, the lowest plasmon lies at 11.53 eV, where that polarisation's ε₁ rises through zero and ε₂, with the free electrons' part, is 0.06.", "For light polarised across c, the ε₂ of the transitions between bands is already over 1 at 0.3 eV, the lowest energy that is looked at, so no onset is given. But it falls under 1 higher up. Counting only energies below 5 eV, it stays there longest from 4.60 eV, and that stretch lasts up to 19 eV, as far as is looked. A clear window, in which it stays under 1 just above the plasmon, is looked for only where the plasmon lies under 5 eV.", "The absorption of a small sphere of it in water has no strong, clear peak between 0.5 and 5 eV, but rises to 231 μm² per μm³ by 5 eV. The sphere's plasmon needs ε₁ near −3.5 and a small ε₂."]}, "run_times": {"this_property": ["r²SCAN single point with independent-particle optics (8 atoms, 400 k-points, 200-point k-mesh for the optics, 94 bands, k·p interpolation between the k-points): 59 s on 4 vCPUs (AMD EPYC)."]}}